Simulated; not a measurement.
{"formula": "LaCuMgTe3", "space_group": "P2_1/m", "property": "band gap", "method": {"name": "HSE06, without phonons or spin–orbit coupling, but for the values that name the coupling", "program": "dft", "known_error": "In our tests on 80 compounds of Cu or Ag, HSE06 missed the measured gap by 0.35 eV on average, and was usually too narrow."}, "notes": ["The change that spin–orbit coupling makes to the gap is from HSE06 made self-consistent with it.", "Coordinates of k are in the reciprocal axes of the conventional cell."], "values": {"band_gap_eV": 1.0, "gap_type": "indirect", "valence_top_at": "Γ", "conduction_bottom_at": "zone-boundary point k = (0, 0, 0.5)", "least_direct_gap_eV": 1.13, "least_direct_gap_at": "zone-boundary point k = (0, 0, 0.5)", "band_gap_with_spin_orbit_eV": 0.83, "least_direct_gap_with_spin_orbit_eV": 1.08}, "structure": {"cell": {"a": 8.638, "b": 4.252, "c": 9.331, "beta": 102.18}, "sites": [["La", "2e", 0.1776, 0.25, 0.2485], ["Cu", "2e", 0.0659, 0.25, 0.569], ["Mg", "2e", 0.6574, 0.25, 0.1527], ["Te", "2e", 0.1039, 0.25, 0.8621], ["Te", "2e", 0.5749, 0.25, 0.8388], ["Te", "2e", 0.7589, 0.25, 0.4748]], "relaxed_in": "r²SCAN+rVV10", "starting_structure": "a calculated one from the Alexandria database"}, "ground_state": {"method": "r²SCAN+rVV10", "program": "dft", "energy_above_hull_meV_per_atom": 29, "band_gap_eV": 0.63, "band_gap_with_spin_orbit_eV": 0.53, "magnetic_order": "none"}, "run_times": {"this_property": ["HSE06 single point with band energies, 2 runs (12 atoms): 19 s (12 k-points, bands at 1 k-point) and 40 s (48 k-points, bands at 2 k-points) on 16 vCPUs (AMD EPYC).", "HSE06 single point (12 atoms, 48 k-points): 3.7 min on 16 vCPUs (AMD EPYC).", "HSE06+SOC single point with band energies (12 atoms, 12 k-points, bands at 1 k-point): 67 s on 32 vCPUs (AMD EPYC).", "Together these used 1.9 vCPU-hours."]}}